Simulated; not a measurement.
{"formula": "Ni3C", "space_group": "R-3c", "property": "phonon-limited electrical resistivity", "method": {"name": "Harmonic phonons and their coupling to the electrons by linear response in r²SCAN, without spin–orbit coupling, and then the Boltzmann equation, whose result our own script scales to the converged plasma energy", "program": "dft", "known_error": "In our tests it gave 0.35 to 1.6 times the measured resistivities of 37 compounds, and typically 0.85 times."}, "notes": ["The mesh of phonons stands for a supercell 11 Å wide. The electrons' smearing of 0.4 eV, with which the phonons were calculated, can hide a weak charge-density wave. For the sums over the Fermi surface, the phonons and their coupling were interpolated onto a much denser mesh.", "The resistivity that is given without an axis is the inverse of the conductivity's mean over directions, the mean free path is a mean too, and the plasma energy a root mean square.", "In our tests on 20 superconductors, λ in r²SCAN was typically 1.5 times the value inferred from experiment."], "caution": "Some of these results are doubtful; see the notes after them.", "structure": {"cell": {"a": 4.552, "c": 12.815}, "sites": [["Ni", "18e", 0.3274, 0, 0.25], ["C", "6b", 0, 0, 0]], "relaxed_in": "r²SCAN", "starting_structure": "a calculated one from the Materials Project"}, "values": {"resistivity_300K_microohm_cm": 28, "resistivity_by_axis_300K_microohm_cm": {"a": 33, "c": 22}, "resistivity_rise_300K_percent_per_K": 0.38, "resistivity_77K_microohm_cm": 3.9, "resistivity_of_8nm_wire_along_best_of_three_axes_300K_microohm_cm": 30, "current_weighted_mean_free_path_300K_nm": 4.4, "drude_lifetime_300K_fs": 13, "electronic_thermal_conductivity_by_wiedemann_franz_300K_W_per_m_K": 26, "plasma_energy_eV": 3.7, "plasma_energy_by_axis_eV": {"a": 3.4, "c": 4.3}, "root_mean_square_fermi_speed_1e6_m_per_s": 0.27, "states_of_both_spins_at_fermi_level_per_eV_per_atom": 0.68, "electron_phonon_coupling_lambda": 0.36, "transport_electron_phonon_coupling": 0.36, "phonon_energy_below_which_half_of_the_transport_coupling_lies_meV": 18, "phonon_energy_below_which_half_of_the_resistivity_at_77K_lies_meV": 16}, "ground_state": {"method": "r²SCAN", "program": "dft", "energy_above_hull_meV_per_atom": 76, "magnetic_order": "none"}, "notes_on_the_results": {"notes": ["In μΩ cm, the resistivity is 1207 times the transport coupling, λ_tr, over the square of the plasma energy in eV, times 0.91 for how fully 300 K excites the phonons, and times 0.99 for the rest: the current favours the states that scatter least, and the bands change within kT of the Fermi level. The rise with temperature and the value at 77 K are by Ziman's formula, which at 77 K lay 10 to 80% above the full Boltzmann equation in our tests.", "The wire is a square one along c, the best of three directions at right angles, whose walls scatter every electron diffusely. Wires in other directions may differ: in our two tests on cubic metals, they gave up to 7% more in NiAl, and about twice as much in ReO₃.", "The mean free path isn't scaled to the converged plasma energy, and its convergence with the mesh for the Fermi surface wasn't checked. With an eighth of the points on the mesh for the Fermi surface, the resistivity comes out 1% lower, and the wire's differs by 15%. The full mesh's density of states is within 3% of the converged one. The phonons' own mesh wasn't refined. At q = (0, 0, 1.5) and q = (0.5, 0, 0.5) in the reciprocal axes of the cell that is given, where a distortion would double the primitive cell, the phonons are merely interpolated, so an instability there could be missed."]}, "run_times": {"this_property": ["r²SCAN single point, 2 runs (8 atoms): 7 s (5×5×5 k-mesh) and 15 s (11×11×11 k-mesh) on 4 vCPUs (AMD EPYC).", "r²SCAN relaxation (8 atoms, 448 k-points, 3 steps): 11 s on 4 vCPUs (AMD EPYC).", "r²SCAN DFPT electron–phonon coupling with its ground state, Boltzmann resistivity and Eliashberg equations (8 atoms, 432 k-points, 16-point q-mesh, 8,192-point fine k- and q-mesh): 2.0 h on 60 vCPUs (Intel Xeon).", "Together these used 122 vCPU-hours."]}}